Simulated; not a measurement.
{"material": "Ir(111) on TiN(001) (rock salt structure)", "family": "metal films on conducting carbides and nitrides", "design": {"metal": "Ir(111)", "substrate": "TiN(001)"}, "interface": "Ir(111) on TiN(001) (rock salt structure)", "metal_structure": "fcc", "model": "A clean film on a clean face, at 0 K. It is strained to a common cell with at least six of its atoms to a layer, and never to a smaller one or a multiple of that, even where the two lattices match, so it usually meets the face at many different sites. The work of adhesion is the work to part them, or twice the metal's surface energy if that is less. The contact angle follows from it by the Young–Dupré equation.", "method": "r²SCAN+rVV10 with PAW at 450 eV, in the DFT code. The learned potential PET-MAD searched for the face's reconstruction and the film's placing, and DFT relaxed the lowest that it found, with the ceramic's lower half held and the film's outer layers rigid. There is no dipole correction. Each material's crystal and surface energy, and an insulator's band edges, were calculated once beforehand, and aren't among this design's timed runs.", "check_against_measurements": {"summary": "The work of adhesion was compared with published wetting, mostly read at second hand (Samsonov 1980, Xiao 1996, Nicholas 1998, Frage 2002, and others). Nearly all is of liquid drops, whose works were divided by 0.78, the median ratio of the liquids' measured tensions to the calculated surface energies. Only six pairs on these crystals were scored, too few for a verdict. Changes between Ag, Cu, Co and Ni on TiN were 0.89 J/m² off, against 1.68 for predicting none. The one change of substrate was 2.7 J/m² off, against a single doubtful angle for Co on ZrN, so the least change is supported only for a change of metal. On TiN and TiC, Ag, Cu, Co and Sn came out 0.5 to 1.2 J/m² too high. Pairs that reacted in the laboratory or were disputed were left out, though some are allowed here, such as Co on TiC. The angle was not scored, and the height is unchecked. Those six are all on the rock salt structure. Two that were found later, Cu on Mo₂C and Ag on Ti₂SnC, were missed by 0.1 and 0.2 J/m². The second was calculated to wet fully, so its value is just twice silver's surface energy. The other structures are unchecked, as are films of Sb, Bi and compounds.", "properties": {"work of adhesion": {"bar": "missed, with an error in a change of 1.30 J/m² where at most 0.45 was allowed, on 4 independent changes where 8 were needed", "least_change_taken_as_resolved": "1.5 J/m²"}}}, "known_limit": "The work to part is the strained film's, while the metal's surface energy is the unstrained one. The contact angle, the cap on the work of adhesion and any interface energy therefore mix the two, and may be biased where the strain changes the film's area by over 5%, as it does in this cell. The size of that bias wasn't calculated.", "work_of_adhesion_J_per_m2": 3.0, "work_to_part_J_per_m2": 3.0, "work_to_part_before_sides_relax_J_per_m2": 5.22, "work_to_part_by_PET_MAD_J_per_m2": 1.82, "contact_angle_degrees": 88, "metal_surface_energy_J_per_m2": 2.91, "ceramic_surface_energy_mean_of_both_faces_J_per_m2": 1.86, "first_layer_above_highest_ceramic_atom_angstrom": 2.23, "first_layer_to_nearest_ceramic_atom": {"Ir–Ti": {"least_angstrom": 2.54, "mean_angstrom": 2.65}, "Ir–N": {"least_angstrom": 2.13, "mean_angstrom": 2.91}}, "area_angstrom2": 89.3, "film_principal_strains": [-0.0144, -0.0516], "angle_as_laid_between_film_shortest_in_plane_bond_and_face_shortest_repeat_degrees": 4.4, "k_mesh": [3, 3, 1], "structure_relaxed_by_PET_MAD": {"cell_angstrom": [[2.988, 8.963, 0.0], [-8.963, 2.988, 0.0], [0.0, 0.0, 26.826]], "elements": ["Ti", "Ti", "Ti", "Ti", "Ti", "Ti", "Ti", "Ti", "Ti", "Ti", "N", "N", "N", "N", "N", "N", "N", "N", "N", "N", "Ti", "Ti", "Ti", "Ti", "Ti", "Ti", "Ti", "Ti", "Ti", "Ti", "N", "N", "N", "N", "N", "N", "N", "N", "N", "N", "Ti", "Ti", "Ti", "Ti", "Ti", "Ti", "Ti", "Ti", "Ti", "Ti", "N", "N", "N", "N", "N", "N", "N", "N", "N", "N", "Ti", "Ti", "Ti", "Ti", "Ti", "Ti", "Ti", "Ti", "Ti", "Ti", "N", "N", "N", "N", "N", "N", "N", "N", "N", "N", "Ir", "Ir", "Ir", "Ir", "Ir", "Ir", "Ir", "Ir", "Ir", "Ir", "Ir", "Ir", "Ir", "Ir", "Ir", "Ir", "Ir", "Ir", "Ir", "Ir", "Ir", "Ir", "Ir", "Ir", "Ir", "Ir", "Ir", "Ir", "Ir", "Ir", "Ir", "Ir", "Ir", "Ir", "Ir", "Ir", "Ir", "Ir", "Ir", "Ir", "Ir", "Ir", "Ir", "Ir", "Ir", "Ir", "Ir", "Ir", "Ir", "Ir", "Ir", "Ir", "Ir", "Ir", "Ir", "Ir", "Ir", "Ir", "Ir", "Ir"], "positions_angstrom": [[-4.482, 4.481, 5.66], [-4.482, 7.469, 5.66], [-4.482, 10.456, 5.66], [-1.494, 4.481, 5.66], [-1.494, 7.469, 5.66], [-1.494, 10.456, 5.66], [-7.469, 4.481, 5.66], [1.494, 4.481, 5.66], [1.494, 7.469, 5.66], [-1.494, 1.493, 5.66], [-5.976, 5.975, 5.5], [-5.976, 8.963, 5.5], [2.987, 8.963, 5.5], [-2.988, 5.975, 5.5], [-2.988, 8.963, 5.5], [-5.976, 2.987, 5.5], [-0.0, 2.987, 5.5], [-0.0, 5.975, 5.5], [-0.0, 8.963, 5.5], [-2.988, 2.987, 5.5], [-5.975, 2.988, 7.657], [-5.975, 5.975, 7.657], [-5.975, 8.963, 7.657], [-2.988, 2.988, 7.657], [-2.988, 5.975, 7.657], [-2.988, 8.963, 7.657], [0.0, 0.0, 7.657], [-0.0, 2.988, 7.657], [-0.0, 5.975, 7.657], [-0.0, 8.963, 7.657], [-4.482, 4.481, 7.657], [-4.482, 7.469, 7.657], [-4.482, 10.457, 7.657], [-1.494, 4.481, 7.657], [-1.494, 7.469, 7.657], [-4.482, 1.494, 7.657], [-7.469, 4.481, 7.657], [1.494, 4.481, 7.657], [1.494, 7.469, 7.657], [-1.494, 1.494, 7.657], [-4.498, 4.497, 9.76], [-4.478, 7.48, 9.784], [-4.478, 10.457, 9.781], [-1.498, 4.491, 9.768], [-1.493, 7.483, 9.769], [-4.491, 1.488, 9.775], [-7.464, 4.469, 9.777], [1.513, 4.473, 9.754], [1.498, 7.475, 9.774], [-1.501, 1.479, 9.773], [-5.971, 5.976, 9.813], [-5.967, 8.961, 9.82], [-0.002, -0.006, 9.827], [-2.981, 5.989, 9.828], [-2.98, 8.968, 9.834], [-5.974, 2.991, 9.818], [-0.002, 2.979, 9.812], [-0.0, 5.979, 9.819], [-0.001, 8.96, 9.844], [-2.987, 2.99, 9.818], [-5.973, 3.069, 12.123], [-5.981, 5.976, 12.169], [-5.972, 8.889, 12.093], [-3.06, 3.016, 11.961], [-3.022, 6.012, 12.027], [-2.984, 9.081, 12.15], [2.988, 8.856, 12.124], [0.046, 2.958, 11.968], [0.066, 5.952, 11.982], [0.001, 8.962, 12.151], [-4.479, 4.506, 11.811], [-4.467, 7.485, 11.827], [-4.481, 10.462, 11.824], [-1.496, 4.497, 11.804], [-1.494, 7.49, 11.9], [-1.494, 10.487, 11.825], [-7.484, 4.458, 11.802], [1.496, 4.472, 11.788], [1.495, 7.445, 11.819], [-1.501, 1.469, 11.848], [-0.833, 12.206, 14.66], [-1.123, 9.651, 14.656], [1.685, 16.104, 13.949], [1.498, 13.413, 13.868], [-3.07, 13.629, 14.62], [-3.312, 11.056, 14.609], [-3.495, 8.463, 14.699], [-0.667, 14.822, 14.669], [-5.219, 15.031, 14.458], [-5.503, 12.439, 14.712], [-5.7, 9.845, 14.614], [-2.924, 16.228, 14.632], [1.336, 10.794, 13.891], [-7.873, 11.277, 14.674], [-5.159, 17.656, 14.66], [-0.062, 13.475, 16.92], [-0.289, 10.887, 16.909], [-0.492, 8.278, 16.824], [2.295, 14.639, 16.857], [-2.265, 14.871, 16.891], [-2.488, 12.287, 16.884], [-2.678, 9.684, 16.916], [0.137, 16.053, 16.89], [-4.482, 16.268, 16.884], [-4.697, 13.715, 16.908], [-4.858, 11.099, 16.918], [-2.082, 17.462, 16.904], [-6.975, 15.054, 16.312], [-7.055, 12.52, 16.906], [-7.251, 9.906, 16.897], [0.791, 14.727, 19.112], [0.592, 12.138, 19.112], [0.393, 9.549, 19.112], [0.194, 6.96, 19.112], [-1.4, 16.122, 19.112], [-1.599, 13.532, 19.112], [-1.798, 10.943, 19.112], [-1.997, 8.354, 19.112], [-3.591, 17.516, 19.112], [-3.79, 14.927, 19.112], [-3.989, 12.337, 19.112], [-4.188, 9.748, 19.112], [-5.981, 16.321, 19.112], [-6.18, 13.732, 19.112], [-6.379, 11.142, 19.112], [-0.935, 12.204, 21.326], [-1.134, 9.615, 21.326], [1.654, 15.989, 21.326], [1.455, 13.4, 21.326], [-3.126, 13.599, 21.326], [-3.325, 11.009, 21.326], [-3.524, 8.42, 21.326], [-0.736, 14.794, 21.326], [-5.317, 14.993, 21.326], [-5.516, 12.404, 21.326], [-5.715, 9.814, 21.326], [-2.927, 16.188, 21.326], [1.256, 10.81, 21.326], [-7.906, 11.209, 21.326], [-5.118, 17.582, 21.326]]}, "structure_relaxed_by_DFT": {"cell_angstrom": [[2.988, 8.963, 0.0], [-8.963, 2.988, 0.0], [0.0, 0.0, 26.826]], "elements": ["Ti", "Ti", "Ti", "Ti", "Ti", "Ti", "Ti", "Ti", "Ti", "Ti", "N", "N", "N", "N", "N", "N", "N", "N", "N", "N", "Ti", "Ti", "Ti", "Ti", "Ti", "Ti", "Ti", "Ti", "Ti", "Ti", "N", "N", "N", "N", "N", "N", "N", "N", "N", "N", "Ti", "Ti", "Ti", "Ti", "Ti", "Ti", "Ti", "Ti", "Ti", "Ti", "N", "N", "N", "N", "N", "N", "N", "N", "N", "N", "Ti", "Ti", "Ti", "Ti", "Ti", "Ti", "Ti", "Ti", "Ti", "Ti", "N", "N", "N", "N", "N", "N", "N", "N", "N", "N", "Ir", "Ir", "Ir", "Ir", "Ir", "Ir", "Ir", "Ir", "Ir", "Ir", "Ir", "Ir", "Ir", "Ir", "Ir", "Ir", "Ir", "Ir", "Ir", "Ir", "Ir", "Ir", "Ir", "Ir", "Ir", "Ir", "Ir", "Ir", "Ir", "Ir", "Ir", "Ir", "Ir", "Ir", "Ir", "Ir", "Ir", "Ir", "Ir", "Ir", "Ir", "Ir", "Ir", "Ir", "Ir", "Ir", "Ir", "Ir", "Ir", "Ir", "Ir", "Ir", "Ir", "Ir", "Ir", "Ir", "Ir", "Ir", "Ir", "Ir"], "positions_angstrom": [[-4.482, 4.481, 5.66], [-4.482, 7.469, 5.66], [-4.482, 10.456, 5.66], [-1.494, 4.481, 5.66], [-1.494, 7.469, 5.66], [-1.494, 10.456, 5.66], [-7.469, 4.481, 5.66], [1.494, 4.481, 5.66], [1.494, 7.469, 5.66], [-1.494, 1.493, 5.66], [-5.976, 5.975, 5.5], [-5.976, 8.963, 5.5], [2.987, 8.963, 5.5], [-2.988, 5.975, 5.5], [-2.988, 8.963, 5.5], [-5.976, 2.987, 5.5], [-0.0, 2.987, 5.5], [-0.0, 5.975, 5.5], [-0.0, 8.963, 5.5], [-2.988, 2.987, 5.5], [-5.975, 2.988, 7.657], [-5.975, 5.975, 7.657], [-5.975, 8.963, 7.657], [-2.988, 2.988, 7.657], [-2.988, 5.975, 7.657], [-2.988, 8.963, 7.657], [0.0, 0.0, 7.657], [0.0, 2.988, 7.657], [0.0, 5.975, 7.657], [0.0, 8.963, 7.657], [-4.482, 4.481, 7.657], [-4.482, 7.469, 7.657], [-4.482, 10.457, 7.657], [-1.494, 4.481, 7.657], [-1.494, 7.469, 7.657], [-4.482, 1.494, 7.657], [-7.469, 4.481, 7.657], [1.494, 4.481, 7.657], [1.494, 7.469, 7.657], [-1.494, 1.494, 7.657], [-4.492, 4.498, 9.783], [-4.478, 7.482, 9.803], [-4.481, 10.455, 9.802], [-1.498, 4.485, 9.788], [-1.488, 7.485, 9.776], [-4.488, 1.5, 9.791], [-7.469, 4.464, 9.797], [1.506, 4.466, 9.777], [1.496, 7.461, 9.79], [-1.506, 1.475, 9.785], [-5.975, 5.975, 9.782], [-5.972, 8.958, 9.792], [-0.006, -0.007, 9.812], [-2.982, 5.988, 9.814], [-2.983, 8.968, 9.814], [-5.978, 2.992, 9.79], [-0.007, 2.976, 9.813], [-0.004, 5.972, 9.818], [-0.003, 8.96, 9.831], [-2.988, 2.991, 9.817], [-5.966, 3.073, 12.208], [-5.975, 5.972, 12.219], [-5.988, 8.878, 12.183], [-3.053, 3.004, 12.049], [-3.016, 6.03, 12.07], [-2.982, 9.088, 12.18], [2.98, 8.842, 12.163], [0.037, 2.94, 12.025], [0.058, 5.955, 12.048], [-0.002, 8.954, 12.187], [-4.486, 4.516, 11.754], [-4.475, 7.479, 11.768], [-4.482, 10.461, 11.781], [-1.506, 4.491, 11.874], [-1.498, 7.48, 11.944], [-1.504, 10.502, 11.775], [-7.478, 4.471, 11.762], [1.496, 4.447, 11.751], [1.5, 7.419, 11.774], [-1.504, 1.47, 11.913], [-0.884, 12.223, 14.54], [-1.1, 9.645, 14.546], [1.715, 16.054, 14.075], [1.537, 13.417, 13.999], [-3.066, 13.626, 14.536], [-3.275, 11.038, 14.571], [-3.485, 8.452, 14.588], [-0.691, 14.819, 14.567], [-5.23, 15.021, 14.514], [-5.462, 12.421, 14.582], [-5.691, 9.845, 14.561], [-2.905, 16.219, 14.541], [1.343, 10.832, 14.023], [-7.848, 11.269, 14.57], [-5.069, 17.642, 14.554], [-0.067, 13.481, 16.81], [-0.265, 10.896, 16.788], [-0.467, 8.3, 16.742], [2.305, 14.679, 16.683], [-2.259, 14.872, 16.807], [-2.463, 12.278, 16.811], [-2.658, 9.681, 16.822], [0.136, 16.06, 16.803], [-4.469, 16.269, 16.806], [-4.664, 13.702, 16.809], [-4.839, 11.1, 16.817], [-2.065, 17.465, 16.812], [-6.907, 15.07, 16.464], [-7.032, 12.494, 16.804], [-7.242, 9.896, 16.814], [0.808, 14.729, 19.026], [0.609, 12.14, 19.026], [0.41, 9.551, 19.026], [0.21, 6.961, 19.026], [-1.383, 16.123, 19.026], [-1.582, 13.534, 19.026], [-1.781, 10.945, 19.026], [-1.98, 8.356, 19.026], [-3.574, 17.518, 19.026], [-3.773, 14.928, 19.026], [-3.972, 12.339, 19.026], [-4.171, 9.75, 19.026], [-5.964, 16.323, 19.026], [-6.163, 13.733, 19.026], [-6.362, 11.144, 19.026], [-0.918, 12.206, 21.239], [-1.117, 9.617, 21.239], [1.671, 15.991, 21.239], [1.472, 13.401, 21.239], [-3.109, 13.6, 21.239], [-3.308, 11.011, 21.239], [-3.508, 8.422, 21.239], [-0.719, 14.796, 21.239], [-5.3, 14.995, 21.239], [-5.499, 12.405, 21.239], [-5.698, 9.816, 21.239], [-2.91, 16.19, 21.239], [1.273, 10.812, 21.239], [-7.889, 11.21, 21.239], [-5.101, 17.584, 21.239]]}, "notes_on_the_results": {"warnings": ["The ceramic's highest atom, from which the height is taken, is one Ti that stands 0.29 Å higher than the top of the bare face. It needn't have risen alone."]}, "run_times": ["search of a film's placings with PET-MAD (140 atoms): 96 s on 16 vCPUs (Intel Xeon).", "r²SCAN+rVV10 relaxation of a slab, 5 runs (60 to 140 atoms): 34 to 967 s each on 16 vCPUs (AMD EPYC, Intel Xeon)."]}